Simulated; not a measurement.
{"film": "amorphous ZrO₂", "guest": "Sc", "method": "Plane-wave PAW DFT in our DFT code, at Γ, in fixed periodic cells with one added atom of the guest. Many starts were proposed by a learned potential, and r²SCAN found every structure here, with a cutoff of 330 eV, coarse grids and a held total spin. Energies are single points at those structures, with a free spin and the program's search for lower electronic states, in r²SCAN, r²SCAN+rVV10 and PBEsol at 570 eV, and in HSE06 and DD-PBE0 at 510 eV. (The cutoffs are smooth, and the program's warnings quote their upper ends, 10% higher.) Another method may prefer another site, spin or path than r²SCAN's. DD-PBE0 is PBE0 with 1/ε∞ of exact exchange, here 0.22. A full shell with a wide gap was tested for a magnetic state only in r²SCAN. There is no spin–orbit coupling, and no thermal or zero-point term. A cell's highest filled and lowest empty Kohn–Sham levels are given where they lie at the guest, shifted for its images, which can put them outside the gap.", "cells": "The film is modelled by 6 periodic cells, with no surface, which were chosen from 12 for a low energy and a wide gap. First the learned potential PET-MAD-S 1.6 quenched them from the melt at a median rate of about 70 K/ps, with springs to keep hot anions from pairing. r²SCAN, in an earlier build of our DFT code, then aged each by keeping whichever of over 100 local disturbances lowered it, and r²SCAN+rVV10 relaxed it to zero stress. This record uses 3 of them.", "check_against_measurements": "We found no measured energy of solution or charge level to check these against. Ten ions' bonds in silica, two silicate glasses and As₂Se₃ were a mean of 3.7% from those in X-ray absorption, and mostly too long, which missed our mark of 3%. The measured ions have compensating charges nearby, which these lack, and six are in a glass of another composition.", "known_errors": "Cells scatter by a median 0.14 eV, and in 10 trials another seed's first search moved the stablest energy by a mean of 0.15 eV (each about 6% of a typical one), and at worst by 0.65 eV. In cells four times as large, 9 energies at charge +1 moved by a mean of 0.02 eV (about 1%), 16 at +2 by 0.10 eV (2%), and 10 at higher charges by 0.25 eV (5%), and at worst by 0.53 eV. About a tenth of charged sites have a potential that is centred away from the guest, and can be further off. VASP's r²SCAN, at the same structures, differed from 21 energies of solution by a mean of 0.04 eV (1.5%). A search twice as hard found a site over 0.1 eV lower for 16 of 81 charges, and ended that much higher for 3. Real films have rarer and deeper sites, and other defects, than a few small cells do, and their density may differ.", "film_alone": {"atoms_in_a_cell": {"O": 72, "Zr": 36}, "density_g_per_cm3": 5.51, "r²SCAN_permittivity_at_Γ_as_a_median_of_three_cells": {"static": 21.48, "optical": 4.61}, "gap_at_Γ_eV": {"r²SCAN": 4.1, "r²SCAN+rVV10": 4.09, "PBEsol": 3.59, "HSE06": 5.17, "DD-PBE0": 5.66}}, "definitions": "An energy of solution is that of moving one atom from its own crystal (hcp Sc, relaxed in each semilocal method on a dense mesh), or from the vacuum, to the lowest site found in a cell. Any electrons go to or from the middle of that method's gap. A real contact sets another Fermi level, and each eV higher adds the charge × 1 eV, so a negative energy needn't mean that the metal dissolves. A charge is the whole cell's, and needn't be the guest's oxidation state. Its images are corrected by Kumagai and Oba's scheme. Charges from 0 to +3 were tried. A learned potential relaxed over 100 starts in a cell, in its voids and its bonds, and at each charge r²SCAN relaxed the lowest few and some others. In cell 1 r²SCAN also started from low sites found there for Au, Ru and W. In cell 2 r²SCAN also started from low sites found there for Nb, Y and Ru. In cell 3 r²SCAN also started from low sites found there for Cr, Sn and Ni. The guest replaces no atom, so a slow reaction with the film could end lower. A charge has values only if r²SCAN leaves no loose electron, hole or spin in the film in at least half of the cells, though the film's own bonds may take up or give a pair of electrons. A level under 0 or over the gap lies in a band. Two of the film's atoms count as bonded up to 0.33 Å over their covalent radii's sum, unless both are Si, Ge, B or P and they share two or more N, O or C neighbours. A bond is listed as broken or made only if their distance also changes by over 0.5 Å, and a metal's contacts with metals, Si or Ge aren't listed.", "stablest_charge_at_mid-gap": {"r²SCAN": "+3", "r²SCAN+rVV10": "+3", "PBEsol": "+3", "HSE06": "+3", "DD-PBE0": "+3"}, "its_mean_energy_of_solution_eV": {"from_its_crystal": {"r²SCAN": -6.45, "r²SCAN+rVV10": -6.66, "PBEsol": -6.07}, "from_the_free_atom": {"r²SCAN": -10.46, "r²SCAN+rVV10": -10.86, "PBEsol": -10.6, "HSE06": -10.49, "DD-PBE0": -10.43}}, "references'_moments_μB": {"the_free_atom": 1.0, "an_atom_of_its_crystal": {"r²SCAN": 0.7, "r²SCAN+rVV10": 0.7, "PBEsol": 0.0}}, "methods_agree_on": {"the_sign_from_its_crystal": true, "the_sign_from_the_free_atom": true}, "by_charge": {"+3": {"mean_from_its_crystal_eV": {"r²SCAN": -6.45, "r²SCAN+rVV10": -6.66, "PBEsol": -6.07}, "mean_from_the_free_atom_eV": {"r²SCAN": -10.46, "r²SCAN+rVV10": -10.86, "PBEsol": -10.6, "HSE06": -10.49, "DD-PBE0": -10.43}, "r²SCAN_lowest_sites": {"cell 1": {"from_its_crystal_eV": -5.71, "charge_correction_in_that_eV": 0.71, "film's_bonds_changed": {"broken": {"Zr–O": 7}, "made": {"Zr–O": 7}}, "neighbours_Å": "O 2.01, O 2.05, O 2.06, O 2.09, O 2.16, O 2.50", "guest's_Bader_charge_e": 2.08, "cell's_moment_μB": 0, "atoms_within_3.6_Å_of_the_guest_xyz": "O 1.86 0.44 -0.61; O 0.48 1.25 1.55; O -0.14 -1.84 -0.92; O -0.46 0.64 -1.94; O -2.06 0.28 0.59; O 0.97 -1.57 1.68; Zr -0.75 -1.24 -2.74; Zr -1.50 1.36 2.51; Zr 1.28 -3.01 -0.03; Zr 1.75 0.96 -2.61; Zr 1.72 0.04 2.88; Zr 2.42 2.36 0.28; O -1.89 2.84 0.99; O -2.28 -2.32 1.44; O -2.71 -1.13 -2.06"}, "cell 2": {"from_its_crystal_eV": -6.89, "charge_correction_in_that_eV": 0.68, "film's_bonds_changed": {"broken": {"Zr–O": 4}, "made": {"Zr–O": 5}}, "neighbours_Å": "O 1.95, O 2.13, O 2.14, O 2.16, O 2.19, O 2.30", "guest's_Bader_charge_e": 2.13, "cell's_moment_μB": 0, "atoms_within_3.6_Å_of_the_guest_xyz": "O -1.43 -0.09 -1.32; O 1.30 -1.56 -0.63; O 0.85 1.02 1.68; O 0.69 1.80 -0.97; O -0.72 -1.74 1.12; O -1.70 1.31 0.82; Zr 1.24 2.91 0.61; Zr -2.42 1.83 -1.21; Zr 0.39 -3.29 0.38; Zr -0.95 1.52 2.82"}, "cell 3": {"from_its_crystal_eV": -6.76, "charge_correction_in_that_eV": 0.36, "film's_bonds_changed": {"broken": {"Zr–O": 18}, "made": {"Zr–O": 19}}, "neighbours_Å": "O 2.00, O 2.03, O 2.07, O 2.17, O 2.22, O 2.31", "guest's_Bader_charge_e": 2.1, "cell's_moment_μB": 0, "atoms_within_3.6_Å_of_the_guest_xyz": "O 0.90 0.08 1.79; O 1.53 -1.06 -0.83; O -0.58 -0.08 -1.98; O -0.71 -1.89 0.80; O -1.73 0.62 1.25; O 0.20 2.20 -0.65; Zr -1.57 1.79 -1.92; Zr 0.52 -1.93 -2.41; Zr -0.40 1.31 2.92; Zr -2.47 -1.28 1.85; Zr 0.76 -2.08 2.70"}}}}, "charges_with_no_value": {"0": "In r²SCAN an electron lies in the film, away from the guest, in most or all of the cells.", "+1": "In r²SCAN an electron lies in the film, away from the guest, in most or all of the cells.", "+2": "In r²SCAN an electron lies in the film, away from the guest, in most or all of the cells."}, "run_times": ["the guest's starting places, by geometry alone, 3 runs: 5 to 8 s each on 4 vCPUs (AMD EPYC 9755).", "relaxations with a learned potential, and not DFT, 24 runs (109 atoms): 5 to 19 s each on one shared H100.", "relaxations at each charge, in r²SCAN at the searches' cutoff, in our DFT code, 3 runs (109 atoms): 46 to 68 s each on one H100.", "relaxations at each charge, in r²SCAN at the searches' cutoff, in our DFT code, 6 runs (109 atoms): 153 to 830 s each on 4 vCPUs (AMD EPYC 9755).", "relaxations of the film with the guest taken out, in r²SCAN at the searches' cutoff, in our DFT code, 6 runs (108 atoms): 175 to 351 s each on 4 vCPUs (AMD EPYC 9755).", "single points in r²SCAN, with the search for lower states, in our DFT code, 5 runs (108 atoms): 86 to 169 s each on 8 vCPUs (AMD EPYC 9755).", "single points in r²SCAN, then r²SCAN+rVV10, then PBEsol, with the search for lower states, in our DFT code, 9 runs (108 to 109 atoms): 92 to 448 s each on 8 vCPUs (AMD EPYC, AMD EPYC 9755).", "single points in HSE06, then DD-PBE0, with the search for lower states, in our DFT code, 3 runs (108 atoms): 14 to 18 s each on one H200.", "single points in HSE06, then DD-PBE0, with the search for lower states, in our DFT code, 6 runs (109 atoms): 15 to 34 s each on one H100.", "the free atom in r²SCAN, in our DFT code (1 atoms): 70 s on 8 vCPUs (AMD EPYC).", "the free atom in r²SCAN+rVV10, in our DFT code (1 atoms): 98 s on 8 vCPUs (AMD EPYC).", "the free atom in PBEsol, in our DFT code (1 atoms): 54 s on 8 vCPUs (AMD EPYC).", "the free atom in HSE06, in our DFT code (1 atoms): 101 s on 8 vCPUs (AMD EPYC).", "the free atom in DD-PBE0, in our DFT code (1 atoms): 154 s on 8 vCPUs (AMD EPYC 9755).", "the guest's own crystal, relaxed in r²SCAN, in our DFT code (2 atoms): 36 s on 8 vCPUs (AMD EPYC).", "the guest's own crystal, relaxed in r²SCAN+rVV10, in our DFT code (2 atoms): 35 s on 8 vCPUs (AMD EPYC).", "the guest's own crystal, relaxed in PBEsol, in our DFT code (2 atoms): 18 s on 8 vCPUs (AMD EPYC)."]}